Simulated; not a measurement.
{"subject": "A step of wet etching: the Ti–O bond of Ti(OH)₂F–OTi(OH)₃, attacked in water by H₂O₂, keeping its O–O bond, with 3 further water molecules", "context": "The cluster is a free molecule that stands for one site of TiO₂, with no lattice to hold it. A metal starts with at most four neighbours here, fewer than it has in many solids, and so may react far more easily than its film. Its levels include its uptake of water, which is taken to be fast, so they aren't like for like with a nonmetal's. It can take up only the case's own few waters, which it shares with any second metal, so it may still have too few. The etchant is met in peroxide baths. Clusters and etchants are crossed systematically, so this needn't be a workable etch, and one step's rate isn't a film's etch rate.", "cluster_smiles": "[OH][Ti]([OH])([OH])[O:2][Ti:1]([OH])([OH])[F]", "etchant_smiles": "[OH:3]O", "numbered_atoms": "1 is the centre, 2 leaves it, and 3 or an atom like it attacks. Protons on N, O, S and halogens are free to move, so the names are of the starting forms.", "total_charge": 0, "method": {"search": "A learned potential (OrbMol-v2), with a correction for the solvent that we fitted to DFT, searched at random for the complexes, intermediates and saddles, with protons passing directly or by way of the other molecules. It kept only paths on which the named etchant breaks the named bond, though a water may bind the centre too, and which leave the cluster's other bonds whole. So an attack by another of the molecules, on another bond or on a capping group may be faster. It also left out structures with a further bridge to a metal, which can be much lower. Most of that search ran on a quicker network that we taught to copy the potential, which then refined the lowest. A second search tried more of the waters on each metal, and other ways of sharing them and their protons, at the minima and saddles of the likelier paths, and a third did so again at those that then seemed to decide the barrier. DFT converged those that seemed clearly lower, and ωB97M-V chose among them. B3LYP-D4 binds each of a metal's ligands about 10 kJ/mol more weakly than ωB97M-V. That, and its liking for H₃O⁺, were then allowed for in choosing those forms, the paths and the side wells. All structures are closed shells, so no path by way of radicals, or of the solid's own electrons and holes, was searched.", "structures_and_vibrations": "B3LYP-D4 in PySCF, in a C-PCM continuum of water with SMD's radii (but at least 2 Å for metals), then converged the lowest candidates, followed each saddle downhill to both its ends by relaxations in short steps, and gave the vibrations, by differences of its forces. Its basis is def2-SVP on H to F, and def2-TZVP on heavier atoms without the main groups' f functions, with diffuse functions on N, chalcogens and halogens. Every structure, vibration and energy here is from DFT or beyond. ", "energies": "Final energies are single points by PySCF, in the def2-TZVPD basis with density fitting, in SMD's continuum of water at 25 °C, with SMD18's radii for Br and I and at least 2 Å for each metal. Elements past Kr have def2's scalar-relativistic core potentials, and there is no other relativity, no spin–orbit coupling and no counterpoise correction. The second continuum is C-PCM, with 1.2 times the van der Waals radii (1.32 Å for H, and at least 2.4 Å for metals) and no surface tensions. The values in a vacuum are on the same structures. There most ions with two or more negative charges don't bind their last electrons, which only the basis holds in. CCSD(T) is a composite estimate of its basis limit in a vacuum, with ωB97M-V's solvation energy added: Hartree–Fock in quadruple zeta, MP2's correlation extrapolated from triple and quadruple zeta (both by PySCF), and Psi4's DLPNO-CCSD(T) less its local MP2 in triple zeta, with its normal cut-offs, but for a tight one on pairs and looser ones on triples. The bases are jun-cc-pV(n+d)Z for H, B to F and Al to Cl, cc-pwCVnZ for the d block, and aug-cc-pwCVnZ less its highest diffuse shell for the heavier p block, with core potentials from Cu on. The d block's outer cores and the heavier p block's d shells are correlated, and other cores are frozen. On 14 small reactions of ours, the local approximation was 0.014 eV (0.6% of their mean size) from canonical CCSD(T) on average, and at most 0.04 eV (3%), and bound every complex a little too weakly.", "charges_and_bond_orders": "Charges, Wiberg's bond orders (both in intrinsic atomic orbitals) and frontier levels are ωB97M-V's in SMD. Atoms are numbered by their lines in that point's own structure, and angles are in degrees.", "free_energies": "A free energy adds to each method's energy the zero-point and thermal terms of a rigid rotor and harmonic oscillator, with Grimme's free-rotor entropy for soft modes, at 1 mol/L. Each state is the lowest arrangement that was found for it, with no symmetry number or entropy of conformers, so values are for one bond. Changes of conformer and of hydrogen bonds, the moves of protons away from an intermediate's centre or within the reactants' and products' complexes, and a metal's uptake of water are all taken to be fast.", "barriers_and_rates": "The barrier is the largest rise in free energy along the path, from the separate reactants, their complex, or any intermediate that is reached before that rise's top. B3LYP-D4, with estimated thermal terms, judges which minima off the path are so reached. But where such a minimum seemed deep enough to raise the barrier, and its way in lay within about 30 kJ/mol of that top, ωB97M-V at 25 °C settles it for all methods. Every method's barrier is along the path that is lowest by ωB97M-V, which needn't be its own lowest. Rates are Eyring's, with no tunnelling or recrossing. The continuum is that of pure water at 25 °C at every temperature, which is a rough stand-in for a hot or concentrated bath, and its own entropy is counted in the energy. Bringing molecules together costs a gas's entropy here, so a barrier from the separate reactants probably grows too fast with temperature, by roughly 15 kJ/mol in 100 K, and these rates give no reliable activation energy."}, "known_errors": "These calculations missed their check against measurements, in every method. On 31 measured rates of molecules in water, ωB97M-V's barriers are 13 kJ/mol (17%) off on average, which is over a hundredfold in rate. It orders 49 of 53 clearly different pairs of molecules' rates rightly, but its differences are about as far off as the measured ones are large. Against 19 etch rates of Si, Ge and their compounds, each taken as one site's barrier, it's 27 kJ/mol (30%) off, and orders only 16 of 21 clear pairs rightly, so it doesn't predict selectivities. Its 22 activation energies are 30 kJ/mol (51%) too low on average. No molecule tested an oxidation, fluoride's attack on Si, or any bond of Si or Ge but Si–O, and nothing tested HfO₂, ZrO₂, a low-k film or any III–V compound but AlN. For metals, ωB97M-V's barriers are 15 kJ/mol (29%) too low on average for eight exchanges on dissolved Al and Ga. Against nine etch rates of metals' oxides they are 44 (54%) too low, and order only 8 of 14 clear pairs rightly. In our own tests, three new searches in place of the one, with an earlier and less thorough way of following them up, moved 102 barriers by 4 kJ/mol (6%) on average, 13 of them by over 10, and by at most 26. Converging and vibrating the structures again in a triple-zeta basis on every atom moved 21 smaller cases' barriers by 1.2 kJ/mol (1.4%) on average, and by at most 4. The forces leave out the grid's response. Adding it, on a finer grid, moved 34 structures' free energies by 0.3 kJ/mol on average (0.4% of a typical barrier), and by at most 3.", "separate_reactants": {"about": "The zero of every level is the cluster alone at 1 mol/L, and the etchant together with its waters at 1 mol/L, each in the continuum. Its metal has taken up no more water there, so the other levels include any that it then binds.", "cluster": {"centre": "Ti6", "centre's_charge": 1.58, "centre's_neighbours": [{"atoms": "Ti6–O5", "group": "O(Ti), which leaves", "length_ang": 1.784, "bond_order": 1.05, "charge": -0.74, "hydrogen_bonds_accepted": 0}, {"atoms": "Ti6–O7", "group": "OH", "length_ang": 1.8, "bond_order": 1.02, "charge": -0.77, "hydrogen_bonds_accepted": 0, "angle_from_the_leaving_atom": 112}, {"atoms": "Ti6–O8", "group": "OH", "length_ang": 1.827, "bond_order": 0.93, "charge": -0.79, "hydrogen_bonds_accepted": 1, "angle_from_the_leaving_atom": 105}, {"atoms": "Ti6–F9", "group": "F", "length_ang": 1.811, "bond_order": 0.76, "charge": -0.53, "hydrogen_bonds_accepted": 0, "angle_from_the_leaving_atom": 110}], "highest_filled_eV": -11.323, "lowest_empty_eV": 0.378}, "etchant_with_its_waters": {"molecules": "H₂O₂ + 3 H₂O", "highest_filled_eV": -10.452}}, "mechanism": "binding first: the metal takes a new group, beside its waters or in place of one, and the bond breaks afterwards", "lowest_path_found": [{"point": "the reactants' complex", "molecules": "Ti₂H₁₁O₉F + H₂O₂", "free_energy_at_25_C_kJ_per_mol": {"ωB97M-V": -12.6, "PBE0-D3(BJ)": 0.0, "r²SCAN-D4": -19.7, "LC-ωPBE-D3(BJ)": -3.4, "ωB97M-V in C-PCM": -24.1}, "energy_without_thermal_terms_by_ωB97M-V_kJ_per_mol": -89.0, "centre": "Ti6", "centre's_charge": 1.51, "centre's_neighbours": [{"atoms": "Ti6–O5", "group": "O(Ti), which leaves", "length_ang": 1.796, "bond_order": 1.06, "charge": -0.71, "hydrogen_bonds_accepted": 0}, {"atoms": "Ti6–O3", "group": "OH₂", "length_ang": 2.27, "bond_order": 0.23, "charge": -0.72, "hydrogen_bonds_accepted": 0, "angle_from_the_leaving_atom": 173}, {"atoms": "Ti6–O7", "group": "OH₂", "length_ang": 2.203, "bond_order": 0.28, "charge": -0.73, "hydrogen_bonds_accepted": 0, "angle_from_the_leaving_atom": 92}, {"atoms": "Ti6–O8", "group": "OH", "length_ang": 1.954, "bond_order": 0.61, "charge": -0.81, "hydrogen_bonds_accepted": 2, "angle_from_the_leaving_atom": 95}, {"atoms": "Ti6–F9", "group": "F", "length_ang": 1.866, "bond_order": 0.66, "charge": -0.57, "hydrogen_bonds_accepted": 0, "angle_from_the_leaving_atom": 101}, {"atoms": "Ti6–O13", "group": "OH", "length_ang": 1.838, "bond_order": 0.97, "charge": -0.78, "hydrogen_bonds_accepted": 0, "angle_from_the_leaving_atom": 100}]}, {"point": "saddle 1", "what": "Between the two ends of its descents, Ti6–O11 forms and H21 moves from O11 to O1.", "unstable_mode_per_cm": "644i", "that_mode_mostly_changes": ["O11–H21", "O1–H21"], "free_energy_at_25_C_kJ_per_mol": {"ωB97M-V": 0.4, "PBE0-D3(BJ)": 18.5, "r²SCAN-D4": -13.2, "LC-ωPBE-D3(BJ)": 11.6, "ωB97M-V in C-PCM": -6.7}, "energy_without_thermal_terms_by_ωB97M-V_kJ_per_mol": -72.9, "centre": "Ti6", "centre's_charge": 1.51, "centre's_neighbours": [{"atoms": "Ti6–O5", "group": "O(Ti), which leaves", "length_ang": 1.867, "bond_order": 0.82, "charge": -0.71, "hydrogen_bonds_accepted": 0}, {"atoms": "Ti6–O7", "group": "OH₂", "length_ang": 2.22, "bond_order": 0.27, "charge": -0.7, "hydrogen_bonds_accepted": 0, "angle_from_the_leaving_atom": 83}, {"atoms": "Ti6–O8", "group": "OH", "length_ang": 1.847, "bond_order": 0.95, "charge": -0.79, "hydrogen_bonds_accepted": 0, "angle_from_the_leaving_atom": 96}, {"atoms": "Ti6–F9", "group": "F", "length_ang": 1.869, "bond_order": 0.65, "charge": -0.58, "hydrogen_bonds_accepted": 0, "angle_from_the_leaving_atom": 162}, {"atoms": "Ti6–O11", "group": "O(O)", "length_ang": 2.244, "bond_order": 0.28, "charge": -0.48, "hydrogen_bonds_accepted": 1, "angle_from_the_leaving_atom": 85}, {"atoms": "Ti6–O12", "group": "OH", "length_ang": 1.874, "bond_order": 0.83, "charge": -0.8, "hydrogen_bonds_accepted": 1, "angle_from_the_leaving_atom": 97}], "other_changing_bonds": [{"atoms": "O1–H21", "length_ang": 1.184, "bond_order": 0.44}, {"atoms": "O11–H21", "length_ang": 1.231, "bond_order": 0.4}]}, {"point": "intermediate 1", "what": "an intermediate with the bond whole, and a new group other than water on the metal", "molecules": "Ti₂H₁₁O₁₀F + H₂O", "free_energy_at_25_C_kJ_per_mol": {"ωB97M-V": -33.0, "PBE0-D3(BJ)": -19.2, "r²SCAN-D4": -47.6, "LC-ωPBE-D3(BJ)": -22.6, "ωB97M-V in C-PCM": -49.9}, "energy_without_thermal_terms_by_ωB97M-V_kJ_per_mol": -107.0, "centre": "Ti6", "centre's_charge": 1.48, "centre's_neighbours": [{"atoms": "Ti6–O5", "group": "O(Ti), which leaves", "length_ang": 1.754, "bond_order": 1.24, "charge": -0.71, "hydrogen_bonds_accepted": 0}, {"atoms": "Ti6–O7", "group": "OH", "length_ang": 1.872, "bond_order": 0.82, "charge": -0.8, "hydrogen_bonds_accepted": 1, "angle_from_the_leaving_atom": 96}, {"atoms": "Ti6–F9", "group": "F", "length_ang": 1.853, "bond_order": 0.67, "charge": -0.57, "hydrogen_bonds_accepted": 0, "angle_from_the_leaving_atom": 100}, {"atoms": "Ti6–O10", "group": "OH(O)", "length_ang": 2.103, "bond_order": 0.33, "charge": -0.4, "hydrogen_bonds_accepted": 0, "angle_from_the_leaving_atom": 98}, {"atoms": "Ti6–O11", "group": "O(O)", "length_ang": 1.942, "bond_order": 0.6, "charge": -0.47, "hydrogen_bonds_accepted": 1, "angle_from_the_leaving_atom": 99}, {"atoms": "Ti6–O12", "group": "OH₂", "length_ang": 2.315, "bond_order": 0.2, "charge": -0.73, "hydrogen_bonds_accepted": 0, "angle_from_the_leaving_atom": 178}]}, {"point": "saddle 2", "what": "Between the two ends of its descents, Ti6–O10 goes from 2.10 to 1.93 Å and H27 moves from O10 to O3.", "unstable_mode_per_cm": "330i", "that_mode_mostly_changes": ["O3–H27", "O10–H27"], "free_energy_at_25_C_kJ_per_mol": {"ωB97M-V": -32.2, "PBE0-D3(BJ)": -19.0, "r²SCAN-D4": -50.8, "LC-ωPBE-D3(BJ)": -22.1, "ωB97M-V in C-PCM": -45.3}, "energy_without_thermal_terms_by_ωB97M-V_kJ_per_mol": -99.3, "centre": "Ti6", "centre's_charge": 1.5, "centre's_neighbours": [{"atoms": "Ti6–O5", "group": "O(Ti), which leaves", "length_ang": 1.794, "bond_order": 1.07, "charge": -0.69, "hydrogen_bonds_accepted": 0}, {"atoms": "Ti6–O1", "group": "OH₂", "length_ang": 2.285, "bond_order": 0.22, "charge": -0.73, "hydrogen_bonds_accepted": 0, "angle_from_the_leaving_atom": 175}, {"atoms": "Ti6–O7", "group": "OH", "length_ang": 1.867, "bond_order": 0.83, "charge": -0.8, "hydrogen_bonds_accepted": 1, "angle_from_the_leaving_atom": 99}, {"atoms": "Ti6–F9", "group": "F", "length_ang": 1.857, "bond_order": 0.67, "charge": -0.57, "hydrogen_bonds_accepted": 0, "angle_from_the_leaving_atom": 98}, {"atoms": "Ti6–O10", "group": "OH(O)", "length_ang": 2.066, "bond_order": 0.38, "charge": -0.42, "hydrogen_bonds_accepted": 0, "angle_from_the_leaving_atom": 94}, {"atoms": "Ti6–O11", "group": "O(O)", "length_ang": 1.921, "bond_order": 0.65, "charge": -0.47, "hydrogen_bonds_accepted": 1, "angle_from_the_leaving_atom": 100}], "other_changing_bonds": [{"atoms": "O3–H27", "length_ang": 1.315, "bond_order": 0.33}, {"atoms": "O10–H27", "length_ang": 1.127, "bond_order": 0.51}]}, {"point": "intermediate 2", "what": "an intermediate with the bond whole, and a new group other than water on the metal", "molecules": "Ti₂H₁₁O₁₀F + H₂O", "free_energy_at_25_C_kJ_per_mol": {"ωB97M-V": -54.4, "PBE0-D3(BJ)": -39.2, "r²SCAN-D4": -69.8, "LC-ωPBE-D3(BJ)": -45.3, "ωB97M-V in C-PCM": -62.6}, "energy_without_thermal_terms_by_ωB97M-V_kJ_per_mol": -138.5, "centre": "Ti6", "centre's_charge": 1.46, "centre's_neighbours": [{"atoms": "Ti6–O5", "group": "O(Ti), which leaves", "length_ang": 1.924, "bond_order": 0.66, "charge": -0.71, "hydrogen_bonds_accepted": 0}, {"atoms": "Ti6–O7", "group": "OH₂", "length_ang": 2.146, "bond_order": 0.34, "charge": -0.71, "hydrogen_bonds_accepted": 0, "angle_from_the_leaving_atom": 89}, {"atoms": "Ti6–O8", "group": "OH₂", "length_ang": 2.271, "bond_order": 0.25, "charge": -0.73, "hydrogen_bonds_accepted": 0, "angle_from_the_leaving_atom": 82}, {"atoms": "Ti6–F9", "group": "F", "length_ang": 1.867, "bond_order": 0.65, "charge": -0.58, "hydrogen_bonds_accepted": 0, "angle_from_the_leaving_atom": 160}, {"atoms": "Ti6–O10", "group": "O(O)", "length_ang": 1.873, "bond_order": 0.83, "charge": -0.44, "hydrogen_bonds_accepted": 0, "angle_from_the_leaving_atom": 99}, {"atoms": "Ti6–O11", "group": "O(O)", "length_ang": 1.87, "bond_order": 0.84, "charge": -0.44, "hydrogen_bonds_accepted": 0, "angle_from_the_leaving_atom": 100}, {"atoms": "Ti6–O13", "group": "OH₂", "length_ang": 2.176, "bond_order": 0.32, "charge": -0.72, "hydrogen_bonds_accepted": 0, "angle_from_the_leaving_atom": 86}]}, {"point": "saddle 3", "what": "Between the two ends of its descents, H22 moves from O12 to O5.", "unstable_mode_per_cm": "756i", "that_mode_mostly_changes": ["O12–H22", "O5–H22"], "free_energy_at_25_C_kJ_per_mol": {"ωB97M-V": -5.2, "PBE0-D3(BJ)": -12.9, "r²SCAN-D4": -31.8, "LC-ωPBE-D3(BJ)": -8.5, "ωB97M-V in C-PCM": -1.3}, "energy_without_thermal_terms_by_ωB97M-V_kJ_per_mol": -79.2, "centre": "Ti6", "centre's_charge": 1.51, "centre's_neighbours": [{"atoms": "Ti6–O5", "group": "OH(Ti), which leaves", "length_ang": 1.899, "bond_order": 0.7, "charge": -0.8, "hydrogen_bonds_accepted": 0}, {"atoms": "Ti6–O7", "group": "OH₂", "length_ang": 2.146, "bond_order": 0.32, "charge": -0.72, "hydrogen_bonds_accepted": 0, "angle_from_the_leaving_atom": 84}, {"atoms": "Ti6–O8", "group": "OH₂", "length_ang": 2.155, "bond_order": 0.32, "charge": -0.72, "hydrogen_bonds_accepted": 0, "angle_from_the_leaving_atom": 84}, {"atoms": "Ti6–F9", "group": "F", "length_ang": 1.835, "bond_order": 0.71, "charge": -0.55, "hydrogen_bonds_accepted": 0, "angle_from_the_leaving_atom": 136}, {"atoms": "Ti6–O10", "group": "O(O)", "length_ang": 1.852, "bond_order": 0.86, "charge": -0.42, "hydrogen_bonds_accepted": 0, "angle_from_the_leaving_atom": 110}, {"atoms": "Ti6–O11", "group": "O(O)", "length_ang": 1.842, "bond_order": 0.89, "charge": -0.41, "hydrogen_bonds_accepted": 0, "angle_from_the_leaving_atom": 110}], "other_changing_bonds": [{"atoms": "O5–H22", "length_ang": 1.19, "bond_order": 0.43}, {"atoms": "O12–H22", "length_ang": 1.237, "bond_order": 0.39}]}, {"point": "intermediate 3", "what": "an intermediate with the bond whole, and a new group other than water on the metal", "molecules": "Ti₂H₁₁O₁₀F + H₂O", "free_energy_at_25_C_kJ_per_mol": {"ωB97M-V": -42.3, "PBE0-D3(BJ)": -27.9, "r²SCAN-D4": -56.3, "LC-ωPBE-D3(BJ)": -35.2, "ωB97M-V in C-PCM": -54.9}, "energy_without_thermal_terms_by_ωB97M-V_kJ_per_mol": -122.9, "centre": "Ti6", "centre's_charge": 1.48, "centre's_neighbours": [{"atoms": "Ti6–O5", "group": "OH(Ti), which leaves", "length_ang": 2.004, "bond_order": 0.51, "charge": -0.82, "hydrogen_bonds_accepted": 0}, {"atoms": "Ti6–O7", "group": "OH₂", "length_ang": 2.15, "bond_order": 0.33, "charge": -0.72, "hydrogen_bonds_accepted": 0, "angle_from_the_leaving_atom": 86}, {"atoms": "Ti6–O8", "group": "OH₂", "length_ang": 2.215, "bond_order": 0.28, "charge": -0.73, "hydrogen_bonds_accepted": 0, "angle_from_the_leaving_atom": 81}, {"atoms": "Ti6–F9", "group": "F", "length_ang": 1.851, "bond_order": 0.7, "charge": -0.56, "hydrogen_bonds_accepted": 0, "angle_from_the_leaving_atom": 162}, {"atoms": "Ti6–O10", "group": "O(O)", "length_ang": 1.87, "bond_order": 0.84, "charge": -0.43, "hydrogen_bonds_accepted": 0, "angle_from_the_leaving_atom": 97}, {"atoms": "Ti6–O11", "group": "O(O)", "length_ang": 1.863, "bond_order": 0.86, "charge": -0.43, "hydrogen_bonds_accepted": 0, "angle_from_the_leaving_atom": 97}, {"atoms": "Ti6–O14", "group": "OH₂", "length_ang": 2.14, "bond_order": 0.34, "charge": -0.71, "hydrogen_bonds_accepted": 0, "angle_from_the_leaving_atom": 88}]}, {"point": "saddle 4", "what": "Between the two ends of its descents, Ti6–O5 breaks.", "unstable_mode_per_cm": "82i", "that_mode_mostly_changes": ["O5–Ti6"], "free_energy_at_25_C_kJ_per_mol": {"ωB97M-V": -10.3, "PBE0-D3(BJ)": 0.6, "r²SCAN-D4": -26.9, "LC-ωPBE-D3(BJ)": -2.6, "ωB97M-V in C-PCM": -14.8}, "energy_without_thermal_terms_by_ωB97M-V_kJ_per_mol": -92.4, "centre": "Ti6", "centre's_charge": 1.49, "centre's_neighbours": [{"atoms": "Ti6–O5", "group": "OH(Ti), which leaves", "length_ang": 2.832, "bond_order": 0.08, "charge": -0.81, "hydrogen_bonds_accepted": 1}, {"atoms": "Ti6–O7", "group": "OH₂", "length_ang": 2.158, "bond_order": 0.31, "charge": -0.7, "hydrogen_bonds_accepted": 0, "angle_from_the_leaving_atom": 64}, {"atoms": "Ti6–O8", "group": "OH", "length_ang": 1.892, "bond_order": 0.75, "charge": -0.81, "hydrogen_bonds_accepted": 1, "angle_from_the_leaving_atom": 78}, {"atoms": "Ti6–F9", "group": "F", "length_ang": 1.88, "bond_order": 0.6, "charge": -0.56, "hydrogen_bonds_accepted": 1, "angle_from_the_leaving_atom": 69}, {"atoms": "Ti6–O10", "group": "O(O)", "length_ang": 1.856, "bond_order": 0.86, "charge": -0.42, "hydrogen_bonds_accepted": 0, "angle_from_the_leaving_atom": 167}, {"atoms": "Ti6–O11", "group": "O(O)", "length_ang": 1.844, "bond_order": 0.9, "charge": -0.41, "hydrogen_bonds_accepted": 0, "angle_from_the_leaving_atom": 145}, {"atoms": "Ti6–O14", "group": "OH₂", "length_ang": 2.123, "bond_order": 0.34, "charge": -0.71, "hydrogen_bonds_accepted": 0, "angle_from_the_leaving_atom": 86}]}, {"point": "the products' complex", "molecules": "TiH₇O₆F + TiH₆O₅", "free_energy_at_25_C_kJ_per_mol": {"ωB97M-V": -20.3, "PBE0-D3(BJ)": -4.2, "r²SCAN-D4": -33.3, "LC-ωPBE-D3(BJ)": -11.4, "ωB97M-V in C-PCM": -27.8}, "energy_without_thermal_terms_by_ωB97M-V_kJ_per_mol": -96.4, "centre": "Ti6", "centre's_charge": 1.48, "centre's_neighbours": [{"atoms": "Ti6–O5", "group": "OH(Ti), which leaves", "length_ang": 4.29, "bond_order": 0, "charge": -0.81, "hydrogen_bonds_accepted": 1}, {"atoms": "Ti6–O7", "group": "OH₂", "length_ang": 2.182, "bond_order": 0.3, "charge": -0.69, "hydrogen_bonds_accepted": 0}, {"atoms": "Ti6–O8", "group": "OH₂", "length_ang": 2.239, "bond_order": 0.26, "charge": -0.73, "hydrogen_bonds_accepted": 0}, {"atoms": "Ti6–F9", "group": "F", "length_ang": 1.872, "bond_order": 0.65, "charge": -0.58, "hydrogen_bonds_accepted": 0}, {"atoms": "Ti6–O10", "group": "O(O)", "length_ang": 1.867, "bond_order": 0.84, "charge": -0.44, "hydrogen_bonds_accepted": 0}, {"atoms": "Ti6–O11", "group": "O(O)", "length_ang": 1.868, "bond_order": 0.83, "charge": -0.44, "hydrogen_bonds_accepted": 0}, {"atoms": "Ti6–O13", "group": "OH₂", "length_ang": 2.168, "bond_order": 0.31, "charge": -0.71, "hydrogen_bonds_accepted": 0}, {"atoms": "Ti6–O14", "group": "OH", "length_ang": 1.925, "bond_order": 0.68, "charge": -0.83, "hydrogen_bonds_accepted": 1}]}], "barrier": {"at_25_C_kJ_per_mol": {"ωB97M-V": 49.3, "PBE0-D3(BJ)": 39.8, "r²SCAN-D4": 42.9, "LC-ωPBE-D3(BJ)": 42.7, "ωB97M-V in C-PCM": 61.3}, "range_over_the_methods_kJ_per_mol": 21.5, "that_range_as_percent_of_ωB97M-V's_barrier": 44, "by_ωB97M-V_it_runs": "from intermediate 2 to saddle 3", "its_parts_by_ωB97M-V_kJ_per_mol": {"energy_in_a_vacuum": 7.8, "the_continuum": 51.6, "zero_point_energy": -10.1, "thermal_enthalpy": -2.7, "minus_T_times_entropy": 2.7}, "the_same_rise_by_the_structures'_B3LYP-D4_kJ_per_mol": 27.5}, "rates": [{"celsius": 25, "barrier_by_ωB97M-V_kJ_per_mol": 49.3, "log10_of_the_rate_per_second_with_1_mol_per_L_of_etchant": {"ωB97M-V": 4.2, "PBE0-D3(BJ)": 5.8, "r²SCAN-D4": 5.3, "LC-ωPBE-D3(BJ)": 5.3, "ωB97M-V in C-PCM": 2.1}}, {"celsius": 80, "barrier_by_ωB97M-V_kJ_per_mol": 50.1, "log10_of_the_rate_per_second_with_1_mol_per_L_of_etchant": {"ωB97M-V": 5.5, "PBE0-D3(BJ)": 6.9, "r²SCAN-D4": 6.4, "LC-ωPBE-D3(BJ)": 6.4, "ωB97M-V in C-PCM": 3.7}}], "another_path": {"mechanism": "binding first: the metal takes a new group, beside its waters or in place of one, and the bond breaks afterwards", "points": ["the reactants' complex", "saddle 1", "intermediate 1", "saddle 2", "intermediate 2", {"point": "saddle 5", "what": "Between the two ends of its descents, Ti6–O5 breaks.", "unstable_mode_per_cm": "72i", "that_mode_mostly_changes": ["O5–Ti6"], "free_energy_at_25_C_kJ_per_mol": {"ωB97M-V": -3.6, "PBE0-D3(BJ)": 13.4, "r²SCAN-D4": -17.0, "LC-ωPBE-D3(BJ)": 1.6, "ωB97M-V in C-PCM": -14.0}, "energy_without_thermal_terms_by_ωB97M-V_kJ_per_mol": -79.6, "centre": "Ti6", "centre's_charge": 1.49, "centre's_neighbours": [{"atoms": "Ti6–O5", "group": "O(Ti), which leaves", "length_ang": 2.898, "bond_order": 0.07, "charge": -0.7, "hydrogen_bonds_accepted": 1}, {"atoms": "Ti6–O7", "group": "OH", "length_ang": 1.915, "bond_order": 0.71, "charge": -0.81, "hydrogen_bonds_accepted": 1, "angle_from_the_leaving_atom": 82}, {"atoms": "Ti6–O8", "group": "OH₂", "length_ang": 2.088, "bond_order": 0.38, "charge": -0.73, "hydrogen_bonds_accepted": 0, "angle_from_the_leaving_atom": 77}, {"atoms": "Ti6–F9", "group": "F", "length_ang": 1.836, "bond_order": 0.72, "charge": -0.55, "hydrogen_bonds_accepted": 0, "angle_from_the_leaving_atom": 78}, {"atoms": "Ti6–O10", "group": "O(O)", "length_ang": 1.867, "bond_order": 0.82, "charge": -0.45, "hydrogen_bonds_accepted": 0, "angle_from_the_leaving_atom": 142}, {"atoms": "Ti6–O11", "group": "O(O)", "length_ang": 1.85, "bond_order": 0.88, "charge": -0.42, "hydrogen_bonds_accepted": 0, "angle_from_the_leaving_atom": 171}, {"atoms": "Ti6–O12", "group": "OH₂", "length_ang": 2.191, "bond_order": 0.28, "charge": -0.73, "hydrogen_bonds_accepted": 0, "angle_from_the_leaving_atom": 59}]}, "the products' complex"], "barrier_at_25_C_kJ_per_mol": {"ωB97M-V": 50.8, "PBE0-D3(BJ)": 52.6, "r²SCAN-D4": 52.7, "LC-ωPBE-D3(BJ)": 46.9, "ωB97M-V in C-PCM": 48.6}}, "net_reaction": {"about": "That bond's reaction with the neutral reagent, between separate molecules in the continuum with no explicit water, each at 1 mol/L but for water, which is pure. Against eight measured equilibria, ωB97M-V's net reactions are 28 kJ/mol (109%) too favourable for the four in which HF replaces a borate's OH, and 6 (47%) off on average for the rest.", "smiles": "OO + [OH][Ti]([OH])([OH])[O][Ti]([OH])([OH])[F] >> O[O][Ti]([OH])([OH])[F] + [OH][Ti]([OH])([OH])[OH]", "free_energy_at_25_C_kJ_per_mol": {"ωB97M-V": 6.6, "PBE0-D3(BJ)": 10.9, "r²SCAN-D4": 0.2, "LC-ωPBE-D3(BJ)": 10.9, "CCSD(T)": 10.7, "ωB97M-V in C-PCM": 2.5}, "energy_without_thermal_terms_by_ωB97M-V_kJ_per_mol": 22.5}, "other_saddles_or_held_points": {"about": "These are the structures' own B3LYP-D4 energies, with no thermal terms, above the reactants' complex. None is on the paths above.", "list": [{"between": ["intermediate 2", "an intermediate with the bond whole, and a new group other than water on the metal"], "is_a_saddle": true, "energy_kJ_per_mol": -9.3, "changing_bonds_ang": ["O–H 1.59", "O–H 1.15", "O–H 1.27"]}, {"between": ["intermediate 1", "an intermediate with the bond whole, and a new group other than water on the metal"], "is_a_saddle": true, "energy_kJ_per_mol": 4.9, "changing_bonds_ang": ["O–H 1.24", "O–H 1.18"]}, {"between": ["the reactants' complex", "an intermediate with the bond whole, and a new group other than water on the metal"], "is_a_saddle": true, "energy_kJ_per_mol": 9.0, "changing_bonds_ang": ["Ti–O 3.11"]}, {"between": ["intermediate 3", "an intermediate with the bond whole, and a new group other than water on the metal"], "is_a_saddle": true, "energy_kJ_per_mol": 24.5, "changing_bonds_ang": ["O–H 1.24", "O–H 1.18"]}, {"between": ["the products' complex", "a side reaction's product"], "is_a_saddle": true, "energy_kJ_per_mol": 30.5, "changing_bonds_ang": ["O–Ti 2.84"]}, {"between": ["intermediate 3", "an intermediate with the bond whole, and a new group other than water on the metal"], "is_a_saddle": true, "energy_kJ_per_mol": 34.7, "changing_bonds_ang": ["O–H 1.27", "O–H 1.16", "O–H 1.10", "O–H 1.34"]}, {"between": ["the products' complex", "an intermediate with the bond whole, and a new group other than water on the metal"], "is_a_saddle": true, "energy_kJ_per_mol": 35.0, "changing_bonds_ang": ["O–Ti 3.06"]}]}, "starts_in_the_search": 7740, "series": ["M(OH)₂F–OM(OH)₃, in which what changes is the element M", "Ti(OH)₂F–OTi(OH)₃ with each etchant"], "structures_ang": {"the separate cluster": ["O -1.925 -0.569 -0.131", "Ti -0.683 -0.409 -1.431", "O -1.068 0.923 -2.610", "O -0.479 -1.943 -2.391", "O 0.846 -0.020 -0.483", "Ti 1.305 0.154 1.232", "O 1.977 1.783 1.598", "O -0.243 -0.149 2.154", "F 2.538 -1.098 1.671", "H -1.635 -0.459 0.803", "H -1.525 1.748 -2.380", "H -0.603 -2.835 -2.029", "H 1.986 2.567 1.023", "H -0.491 0.308 2.975"], "the reactants' complex": ["O 0.590 2.079 3.201", "Ti 0.198 1.836 1.421", "O 1.246 -2.755 -1.835", "O -1.554 2.202 0.823", "O 1.147 0.615 0.425", "Ti 1.296 -0.904 -0.520", "O 0.071 -0.107 -2.169", "O -0.431 -1.618 0.048", "F 2.637 -0.446 -1.734", "O -2.312 0.654 -1.199", "O -2.788 -0.566 -0.596", "O 0.966 3.391 0.842", "O 2.354 -1.881 0.622", "O -0.812 -0.036 2.153", "H 0.403 1.382 3.849", "H 0.370 -2.984 -2.185", "H -1.727 3.112 0.534", "H -0.816 0.247 -1.888", "H -0.492 -2.577 0.180", "H -2.078 1.235 -0.412", "H -1.932 -1.039 -0.372", "H 1.105 3.652 -0.082", "H 1.826 -2.689 -2.611", "H 0.506 0.596 -2.675", "H 2.740 -2.733 0.367", "H -0.759 -0.734 1.442", "H -1.752 0.065 2.367"], "saddle 1": ["O -0.940 -1.399 -0.089", "Ti 0.151 -0.319 -1.450", "O 0.591 0.778 -2.868", "O 1.273 -1.742 -1.848", "O 0.978 0.467 -0.066", "Ti 1.154 0.669 1.782", "O 1.348 -1.543 1.735", "O 2.966 1.022 1.771", "F 1.178 0.297 3.614", "O -1.879 1.096 1.515", "O -0.988 0.004 1.861", "O 0.387 2.375 1.902", "O -1.374 -1.282 -2.814", "O -1.637 0.992 -1.207", "H -1.763 -1.833 -0.353", "H 0.074 0.878 -3.681", "H 1.398 -2.434 -1.180", "H 0.749 -1.979 1.100", "H 1.197 -1.978 2.590", "H -2.120 -0.703 -3.036", "H -1.073 -0.753 0.894", "H -1.847 1.115 -0.246", "H -1.277 1.868 1.685", "H -1.013 -1.581 -3.664", "H 3.416 1.196 0.929", "H -1.503 1.881 -1.570", "H 0.553 2.909 2.695"], "intermediate 1": ["O 2.455 0.906 -0.020", "Ti 1.574 -1.019 0.632", "O 0.485 -2.547 0.853", "O 3.003 -1.794 -0.250", "O 0.086 0.139 1.022", "Ti -0.977 1.430 0.494", "O 0.386 2.614 0.003", "O 0.739 -0.880 -1.489", "F -1.825 1.828 2.093", "O -2.497 0.227 -0.322", "O -1.470 0.709 -1.240", "O -2.380 3.156 -0.147", "O 2.382 -0.913 2.285", "O -2.030 -2.256 -0.005", "H 2.949 0.882 -0.853", "H 1.866 -0.662 3.067", "H 3.217 -1.740 -1.192", "H 0.230 3.415 -0.521", "H 0.593 -1.752 -1.887", "H 1.789 1.641 -0.104", "H -2.575 3.201 -1.097", "H -3.245 3.162 0.293", "H -1.089 -2.398 0.302", "H 0.871 -3.410 0.636", "H -2.296 -0.785 -0.206", "H -2.101 -2.728 -0.849", "H -0.139 -0.426 -1.501"], "saddle 2": ["O 0.341 -3.699 1.591", "Ti -0.050 1.713 0.062", "O 1.859 1.108 0.227", "O 0.037 2.840 1.513", "O -0.688 0.181 0.885", "Ti -0.260 -1.545 1.121", "O -1.721 -2.314 0.248", "O 0.969 3.197 -1.261", "F -0.367 -1.592 2.974", "O 1.770 -1.222 0.918", "O 1.066 -1.751 -0.252", "O -2.172 -0.863 -2.072", "O 0.173 0.452 -1.751", "O -1.563 2.383 -0.741", "H 2.439 1.667 0.765", "H -0.714 0.052 -1.960", "H 0.616 2.663 2.271", "H -1.756 -3.268 0.075", "H 0.943 -4.115 0.954", "H 0.748 -3.829 2.462", "H -2.945 -0.295 -1.929", "H 1.902 3.369 -1.054", "H -2.096 -1.402 -1.247", "H 0.704 -0.324 -1.469", "H 0.542 4.068 -1.316", "H -1.682 2.661 -1.662", "H 1.906 -0.136 0.648"], "intermediate 2": ["O 1.670 -2.625 -0.496", "Ti 0.805 -1.304 0.466", "O 1.688 0.370 0.686", "O -0.459 -1.765 1.784", "O -0.380 -0.668 -0.660", "Ti -1.898 0.501 -0.830", "O -0.745 1.748 -2.141", "O -0.670 1.758 0.609", "F -3.046 1.944 -0.540", "O -3.177 -0.755 -1.373", "O -2.563 -0.071 -2.481", "O 1.857 1.693 -1.684", "O -2.513 -0.245 1.119", "O 2.273 -2.047 2.074", "H -0.862 1.560 -3.085", "H -3.337 -0.756 1.091", "H -0.216 -2.182 2.624", "H 2.229 2.575 -1.538", "H -0.615 2.693 0.362", "H -1.820 -0.861 1.500", "H 3.193 -2.140 1.777", "H 1.906 1.237 -0.806", "H 2.317 -1.541 2.901", "H 2.410 0.450 1.327", "H 0.249 1.754 -1.977", "H 1.443 -2.763 -1.429", "H 0.259 1.443 0.718"], "saddle 3": ["O 1.909 0.228 1.641", "Ti 0.721 -1.130 1.120", "O -0.185 -1.712 2.403", "O 1.654 -2.487 0.229", "O -0.562 -0.340 -0.085", "Ti -2.250 0.492 0.166", "O -1.157 2.312 -0.148", "O -2.623 -1.169 1.487", "F -3.060 1.467 1.493", "O -3.536 -0.327 -0.885", "O -3.002 0.887 -1.469", "O 0.696 0.360 -2.034", "O 1.513 2.181 -0.203", "O 2.385 -1.661 -2.252", "H -0.158 2.318 -0.125", "H 1.775 1.556 0.524", "H 1.548 -3.431 0.426", "H -1.462 3.084 0.353", "H -3.300 -1.013 2.164", "H 1.954 0.550 2.555", "H 1.363 -0.377 -2.197", "H 0.007 -0.015 -1.078", "H 2.124 -2.306 -2.927", "H 2.081 2.962 -0.129", "H 1.193 1.104 -1.615", "H 2.160 -2.081 -1.382", "H -1.789 -1.451 1.966"], "intermediate 3": ["O -1.546 1.095 -0.579", "Ti 0.075 1.120 -1.589", "O 1.316 2.450 -1.290", "O -0.694 1.831 -3.079", "O 0.877 0.231 0.127", "Ti 0.776 -1.471 1.178", "O 0.681 -2.464 -0.727", "O -1.362 -1.265 0.636", "F 0.138 -3.032 1.943", "O 2.573 -1.961 1.015", "O 2.306 -1.192 2.202", "O -1.461 1.756 2.056", "O 0.589 -0.499 -2.419", "O -0.056 -0.348 2.800", "H 0.653 -1.775 -1.465", "H -0.588 0.469 2.542", "H -1.411 1.552 -3.668", "H 1.455 -3.020 -0.909", "H -2.358 1.365 -1.036", "H -1.567 -0.420 0.151", "H -0.962 2.578 2.183", "H 1.510 0.843 0.534", "H -1.501 1.624 1.075", "H 0.310 -0.648 -3.336", "H -1.681 -1.986 0.073", "H 0.590 -0.052 3.460", "H 1.335 3.220 -1.880"], "saddle 4": ["O 0.270 -0.760 2.440", "Ti 1.624 0.431 1.168", "O 2.910 0.061 2.426", "O 2.630 1.339 -0.025", "O 0.961 -0.839 -0.058", "Ti -1.769 -0.663 -0.790", "O -0.812 -2.568 -1.121", "O -1.875 -1.241 1.008", "F -0.673 0.032 -2.150", "O -3.473 -0.137 -1.305", "O -3.135 -1.479 -1.721", "O 1.313 1.914 -2.318", "O 0.390 1.814 1.550", "O -1.731 1.274 0.079", "H -0.681 -2.835 -2.046", "H -1.865 2.015 -0.532", "H 2.247 1.609 -0.904", "H 0.081 -2.425 -0.740", "H 0.037 -0.356 3.290", "H -0.594 -0.945 1.961", "H 0.595 1.244 -2.308", "H 1.290 -0.666 -0.955", "H 1.789 1.762 -3.149", "H 0.666 2.709 1.296", "H -2.068 -2.182 1.146", "H -0.934 1.510 0.650", "H 2.808 -0.619 3.110"], "the products' complex": ["O -0.795 1.867 0.780", "Ti -1.530 1.585 -1.252", "O -2.114 1.353 -2.965", "O -2.157 3.302 -0.981", "O 0.304 1.398 -1.637", "Ti 0.951 -1.874 1.062", "O 2.848 -1.363 2.010", "O 1.837 -0.269 -0.222", "F 1.971 -2.916 -0.112", "O 0.899 -2.969 2.574", "O -0.244 -3.155 1.711", "O -2.355 0.089 -0.507", "O -0.505 -1.870 -0.543", "O 0.131 -0.301 1.810", "H 3.161 -0.479 1.754", "H -1.903 1.867 -3.760", "H -0.391 1.031 1.196", "H 2.866 -1.385 2.980", "H -0.159 2.587 0.910", "H 0.540 1.279 -2.570", "H -2.771 0.127 0.369", "H 1.232 0.355 -0.717", "H -2.554 3.762 -1.738", "H -1.220 -1.179 -0.475", "H 2.414 -0.657 -0.898", "H -0.360 -0.464 2.630", "H -0.095 -1.722 -1.410"], "saddle 5": ["O 2.601 1.006 1.400", "Ti 0.974 0.929 0.457", "O 1.465 -0.062 -1.116", "O -0.730 1.768 -0.583", "O 0.071 -0.260 1.214", "Ti -1.783 -1.957 -0.229", "O -2.124 -0.321 -1.164", "O -0.037 -2.080 -1.369", "F -2.771 -1.475 1.241", "O -2.242 -3.745 -0.510", "O -2.978 -2.812 -1.352", "O -0.386 -2.789 1.239", "O 1.924 2.829 -0.826", "O 0.387 2.676 1.689", "H -0.806 -3.167 2.028", "H 2.010 3.619 -0.270", "H -0.512 2.279 -1.377", "H -2.456 -0.342 -2.074", "H 0.592 -1.262 -1.346", "H -1.318 0.994 -0.875", "H 1.906 0.369 -1.863", "H 0.008 -1.916 1.514", "H 0.704 2.661 2.607", "H 2.824 2.645 -1.137", "H 2.730 0.415 2.156", "H -0.566 2.855 1.733", "H 0.514 -2.857 -1.186"]}, "run_times": ["search by a learned potential (OrbMol-v2) plus a model of solvation (27 atoms): 657 s on 32 vCPUs (Intel Xeon).", "convergence of saddles, with the descents to their ends, by B3LYP-D4 in C-PCM water, in PySCF, 20 runs (27 atoms): 429 to 2,150 s each on 16 vCPUs (AMD EPYC, Intel Xeon).", "relaxation of the lowest candidates by B3LYP-D4 in C-PCM water, in PySCF, 15 runs (27 atoms): 225 to 974 s each on 16 vCPUs (AMD EPYC, Intel Xeon).", "search by a learned potential (OrbMol-v2) plus a model of solvation, 5 runs (13 to 27 atoms): 121 to 2,678 s each on 16 vCPUs (AMD EPYC, Intel Xeon).", "vibrations by B3LYP-D4 in C-PCM water, in PySCF, 12 runs (27 atoms): 681 to 1,589 s each on 32 vCPUs (AMD EPYC, Intel Xeon).", "def2-TZVPD single points in PySCF, in four functionals in SMD water, and in ωB97M-V also in C-PCM and a vacuum, 23 runs (27 atoms): 837 to 1,680 s each on 8 vCPUs (AMD EPYC, Intel Xeon).", "relaxation of the lowest candidates by B3LYP-D4 in C-PCM water, in PySCF (14 atoms): 342 s on 8 vCPUs (AMD EPYC).", "vibrations by B3LYP-D4 in C-PCM water, in PySCF (14 atoms): 234 s on 16 vCPUs (AMD EPYC).", "relaxation of the lowest candidates by B3LYP-D4 in C-PCM water, in PySCF, 4 runs (4 to 13 atoms): 19 to 163 s each on 4 vCPUs (AMD EPYC).", "vibrations by B3LYP-D4 in C-PCM water, in PySCF, 4 runs (4 to 13 atoms): 13 to 184 s each on 4 vCPUs (AMD EPYC, Intel Xeon).", "search by a learned potential (OrbMol-v2) plus a model of solvation, 3 runs (4 to 9 atoms): 60 to 338 s each on 4 vCPUs (AMD EPYC, Intel Xeon).", "def2-TZVPD single points in PySCF, in four functionals in SMD water, and in ωB97M-V also in C-PCM and a vacuum, 5 runs (4 to 14 atoms): 22 to 505 s each on 4 vCPUs (AMD EPYC, Intel Xeon)."]}